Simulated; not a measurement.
{"series": "P in place of Si at the grain boundaries of CoSi2 (fluorite)", "what_changes": "the boundary", "about": "These values are gathered from the members' own records, and the series may have further members that aren't given here. A pair of members is compared in the methods that have both. The methods disagree on it if two put it in opposite orders, each by more than any stated margin, and it's otherwise too close to tell if one is within that margin. Signs are counted likewise. A percentage is null where the mean size is within the margin. Agreement between methods doesn't show that they're right.", "quantities": [{"quantity": "segregation energy, in eV: the guest's lowest form at the boundary less its lowest in the bulk, so negative where it's bound", "methods_and_checks": ["r²SCAN relaxations, from a learned potential's search, with the other methods as single points on those structures, scaled to their own lattices. They're at 0 K, with one guest in a small periodic cell. A guest is kept to its named sort of site, in the bulk too, though it may prefer another. In our tests on 6 cases in conducting compounds, twice the area moved the lowest segregation energy by 0.03 eV on average (3% of the mean size, and at most 0.05 eV), and the change in the work of separation by 0.02 eV on average (2% of the mean size, and at most 0.03 eV). Harder searches on other potentials found a form over 0.05 eV lower, in the bulk or at the boundary, in 1 of 20 random cases, and on the faces in 1 of 20. The wider cells were of NiAl, RuAl and TiN, the searches were in those, ZrN and TaN, and neither had a silicide or an antisite. Too few measurements could be compared to pass or fail our segregation energies in conducting compounds. Against the only one, a loosely measured free energy in NiAl, r²SCAN bound the guest too strongly, by 438% of the measured size."], "members": [{"member": "Σ3 (112)[1-10] symmetric tilt boundary", "r²SCAN": -0.02, "PBEsol": -0.05, "RPBE": -0.03}, {"member": "Σ9 (221)[1-10] symmetric tilt boundary", "r²SCAN": -0.34, "PBEsol": -0.3, "RPBE": -0.34}, {"member": "Σ11 (113)[1-10] symmetric tilt boundary", "r²SCAN": -0.26, "PBEsol": -0.25, "RPBE": -0.26}, {"member": "Σ5 (310)[001] symmetric tilt boundary", "r²SCAN": -0.59, "PBEsol": -0.55, "RPBE": -0.56}], "agreement": {"margin": 0.05, "all methods": {"on_each_member's_sign": {"agree": 3, "disagree": 0, "too_close_to_tell": 1}, "on_each_pair's_order": {"agree": 5, "disagree": 0, "too_close_to_tell": 1}}, "PBEsol against r²SCAN": {"on_each_member's_sign": {"agree": 3, "disagree": 0, "too_close_to_tell": 1}, "on_each_pair's_order": {"agree": 5, "disagree": 0, "too_close_to_tell": 1}, "mean_difference": 0.015, "mean_absolute_difference_as_percent_of_the_mean_size": 9.9, "mean_absolute_difference_in_changes_between_members_as_percent_of_their_mean_size": 13.4}, "RPBE against r²SCAN": {"on_each_member's_sign": {"agree": 3, "disagree": 0, "too_close_to_tell": 1}, "on_each_pair's_order": {"agree": 6, "disagree": 0}, "mean_difference": 0.005, "mean_absolute_difference_as_percent_of_the_mean_size": 3.3, "mean_absolute_difference_in_changes_between_members_as_percent_of_their_mean_size": 6.7}}}, {"quantity": "change in the ideal work of separation, in eV for each guest, when the boundary is parted into two free faces, with the guest in its lowest form on or just under either face", "methods_and_checks": ["r²SCAN relaxations, from a learned potential's search, with the other methods as single points on those structures, scaled to their own lattices. They're at 0 K, with one guest in a small periodic cell. A guest is kept to its named sort of site, in the bulk too, though it may prefer another. In our tests on 6 cases in conducting compounds, twice the area moved the lowest segregation energy by 0.03 eV on average (3% of the mean size, and at most 0.05 eV), and the change in the work of separation by 0.02 eV on average (2% of the mean size, and at most 0.03 eV). Harder searches on other potentials found a form over 0.05 eV lower, in the bulk or at the boundary, in 1 of 20 random cases, and on the faces in 1 of 20. The wider cells were of NiAl, RuAl and TiN, the searches were in those, ZrN and TaN, and neither had a silicide or an antisite. Too few measurements could be compared to pass or fail our changes to cohesion in conducting compounds. r²SCAN had the right sign for 0 of 2 guests that mechanical tests find to strengthen NiAl's boundaries, or for 2 of 2 with the guest left where the cut finds it. No other compound was checked."], "members": [{"member": "Σ3 (112)[1-10] symmetric tilt boundary", "note": "So its faces are metastable, and the value of a guest that disturbs them is unsure by up to about 0.9 eV.", "r²SCAN": -0.73, "PBEsol": -0.58, "RPBE": -0.72}, {"member": "Σ9 (221)[1-10] symmetric tilt boundary", "r²SCAN": -0.49, "PBEsol": -0.45, "RPBE": -0.48}, {"member": "Σ11 (113)[1-10] symmetric tilt boundary", "note": "In r²SCAN, on the faces, the cell without the guest is magnetic, which may be an artefact. So its faces are metastable, and the value of a guest that disturbs them is unsure by up to about 0.6 eV.", "r²SCAN": -0.66, "PBEsol": -0.58, "RPBE": -0.63}, {"member": "Σ5 (310)[001] symmetric tilt boundary", "note": "In r²SCAN and RPBE, on the faces, the cell without the guest is magnetic, which may be an artefact. So its faces are metastable, and the value of a guest that disturbs them is unsure by up to about 0.6 eV. ", "r²SCAN": -0.55, "PBEsol": -0.5, "RPBE": -0.55}], "agreement": {"margin": 0.05, "all methods": {"on_each_member's_sign": {"agree": 4, "disagree": 0}, "on_each_pair's_order": {"agree": 4, "disagree": 0, "too_close_to_tell": 2}}, "PBEsol against r²SCAN": {"on_each_member's_sign": {"agree": 4, "disagree": 0}, "on_each_pair's_order": {"agree": 4, "disagree": 0, "too_close_to_tell": 2}, "mean_difference": 0.08, "mean_absolute_difference_as_percent_of_the_mean_size": 13.2, "mean_absolute_difference_in_changes_between_members_as_percent_of_their_mean_size": 43.4}, "RPBE against r²SCAN": {"on_each_member's_sign": {"agree": 4, "disagree": 0}, "on_each_pair's_order": {"agree": 6, "disagree": 0}, "mean_difference": 0.0125, "mean_absolute_difference_as_percent_of_the_mean_size": 2.1, "mean_absolute_difference_in_changes_between_members_as_percent_of_their_mean_size": 10.8}}}]}